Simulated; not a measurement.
{"formula": "K2CdZnCl6", "space_group": "R-3", "property": "refractive index and optical absorption", "method": {"name": "r²SCAN+rVV10 by independent particles, moved to HSE06's gap, without excitons, local fields, phonons or spin–orbit coupling", "program": "dft", "known_error": "In our tests on 54 crystals with direct gaps over 1.2 eV, it missed the refractive index measured below the gap by 3% on average, while Abbe numbers were about a quarter too high, and absorption near the edge was often only half the measured."}, "notes": ["The onsets share the error of HSE06's gap. In our tests on 31 oxides and halides of Zn, Cd, Ga, In, Ge, Sn or Sb, HSE06's gap was nearly always narrower than the measured one, by 0.55 eV on average.", "The remaining notes are on the crystal's structure and ground state.", "The gap of a halide in r²SCAN+rVV10 is typically 25 to 35% too narrow, by our tests."], "values": {"refractive_index_at_long_wavelengths": 1.78, "electronic_permittivity": 3.17, "refractive_index_at_589_nm": 1.81, "refractive_index_at_589_nm_by_polarisation": {"across c": 1.82, "along c": 1.81}, "birefringence_at_long_wavelengths": 0.012, "birefringence_at_589_nm": 0.012, "abbe_number": 32, "onset_of_direct_absorption_at_1_per_μm_eV": 4.23, "onset_above_band_gap_eV": 0.49, "onset_of_direct_absorption_at_10_per_μm_eV": 5.06, "direct_absorption_at_589_nm_per_μm": 0, "efficiency_of_an_ideal_solar_cell_0.5_μm_thick_by_direct_absorption_percent": 0.0}, "structure": {"cell": {"a": 7.104, "c": 16.903}, "sites": [["K", "6c", 0, 0, 0.2521], ["Cd", "3a", 0, 0, 0], ["Zn", "3b", 0, 0, 0.5], ["Cl", "18f", 0.0126, 0.4424, 0.2483]], "relaxed_in": "r²SCAN+rVV10", "starting_structure": "a calculated one from the Alexandria database"}, "ground_state": {"method": "r²SCAN+rVV10", "program": "dft", "energy_above_hull_meV_per_atom": 39, "magnetic_order": "none"}, "notes_on_the_results": {"notes": ["Every transition is moved up by 0.77 eV, which makes the least direct gap 3.74 eV, as in HSE06. That is also its band gap.", "The transition across r²SCAN+rVV10's least direct gap, at Γ, is forbidden or nearly so: its Kane energy 2|p|²/m is under 0.01 eV. The first transition at that point whose mean Kane energy is 1 eV or more lies 0.43 eV higher.", "Direct absorption that is under 1 per μm, but can still matter in a thick piece, begins at the least direct gap of 3.74 eV.", "Some polarisation reaches 1 per μm at 4.17 eV, and at 4.35 eV all of them do, a spread of 0.18 eV. By axis, it is first reached at 4.35 eV across c and 4.17 eV along c.", "Up to 11 eV, the mean ε₂, smoothed by 0.1 eV, has peaks of 3.5 at 8.9 eV and 4.5 at 10.4 eV."]}, "run_times": {"this_property": ["HSE06 single point with band energies (10 atoms, 50 k-points, bands at 2 k-points): 27 s on 16 vCPUs (Intel Xeon).", "r²SCAN+rVV10 single point with independent-particle optics (10 atoms, 4×4×4 k-mesh, 92 bands, k·p interpolation between the k-points): 53 s on 4 vCPUs (Intel Xeon).", "r²SCAN+rVV10 single point with independent-particle optics (10 atoms, 4×4×4 k-mesh, 1 k-point for the optics, 21 empty bands): 27 s on 4 vCPUs (Intel Xeon).", "Together these used 13 vCPU-minutes."]}}